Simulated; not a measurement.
{"formula": "LiUO3", "space_group": "R3c", "property": "altermagnetism and spin splitting", "method": {"name": "r²SCAN+U (U = 1 eV on uranium)", "program": "dft", "known_error": "Its classing of a given order agreed with a second analysis for all 137 antiferromagnets in our tests, and r²SCAN overstated the largest splitting by 40% in the one metal that we set against photoemission (Yang et al., arXiv:2405.12575)."}, "notes": ["In the calculated order, spins are opposed in all of the U–U pairs at 4.01 Å and in none at 5.43 Å. The real crystal's pattern can be another.", "The splittings leave out spin–orbit coupling, and are between each band and the same band of the other spin at its k-point. Bands are paired in order of energy, which understates a splitting where they cross.", "A mean splitting is over a k-mesh with points where symmetry allows no splitting, which in our tests made it typically 5% too low, and can hide most of a small one.", "The remaining notes are on the crystal's structure and ground state.", "The moments on uranium are the spins alone, without the orbital moment, which opposes the spin and is usually as large or larger. The real moments on uranium, and their order, may be quite different, or they may vanish.", "In our tests on UO₂, CeO₂ and CeF₃, the gap in r²SCAN+U was about 1 to 3 eV too narrow (against the measured gaps in Chen and Kaltsoyannis, J. Phys. Chem. C 126, 11426, 2022; Lukens et al., Chemical Science, 2023; and Itoh et al., Journal of Luminescence, 2009).", "With spin–orbit coupling a gap in r²SCAN+U is usually too narrow, so it needn't be nearer the real one than the gap without.", "r²SCAN+U can choose the wrong magnetic order, or give one to a crystal that really has none."], "values": {"is_altermagnet": true, "largest_spin_moment_within_a_sphere_μB": 0.93, "wave_type": "g", "mean_splitting_in_the_top_1_eV_of_filled_states_eV": 0.0, "mean_splitting_in_the_bottom_1_eV_of_empty_states_eV": 0.019, "largest_splitting_in_those_filled_states_eV": 0.001, "is_clearly_below_other_sorts_of_order": true, "best_other_order_less_best_altermagnet_meV_per_magnetic_atom": 2.6}, "structure": {"cell": {"a": 5.431, "c": 15.048}, "sites": [["Li", "6a", 0, 0, 0], ["U", "6a", 0, 0, 0.2333], ["O", "18b", 0.0241, 0.3414, 0.3136]], "relaxed_in": "r²SCAN+U (U = 1 eV on uranium)", "starting_structure": "a calculated one from the Materials Project"}, "ground_state": {"method": "r²SCAN+U", "program": "dft", "energy_above_hull_meV_per_atom": 0, "magnetic_order": "antiferromagnetic"}, "notes_on_the_results": {"notes": ["It is an altermagnet, of g-wave type. No translation or inversion takes one spin's atoms to the other's, but a glide reflection does. So the two spins' bands are split, with a sign that changes across four surfaces through Γ. Of the orders that were searched, the best that isn't an altermagnet lies 2.6 meV per U higher. That compares the best order of each sort on the structure and k-points of the search's rougher runs, and so leaves out what each gains by relaxing. An order that alternates from cell to cell is no altermagnet. For each of the 3 distinct ways to double the cell, the one that is most like this order was also run, with no atom moved from this order's own relaxed structure. The lowest of those, which alternates across the (012) planes, lies 2.6 meV per U higher. The energy that is given for the best other order counts the lowest of the doubled cells too."]}, "run_times": {"this_property": ["r²SCAN+U single point (10 atoms, 200 k-points, spin-polarised): 59 s on 4 vCPUs (AMD EPYC).", "r²SCAN+U single point, 3 runs (20 atoms, 100 k-points, spin-polarised): 22 to 58 s each on 16 vCPUs (AMD EPYC), summing to 2.1 min.", "Together these used 37 vCPU-minutes."]}}